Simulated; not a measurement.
{"formula": "Al2W3O12", "space_group": "Pbcn", "property": "the elastic constants, and the bulk, shear and Young's moduli, in a hybrid", "method": {"name": "small strains in a hybrid, starting from the crystal as relaxed in PBE0", "program": "dft", "run_in": "PBE0", "as_run": ["The DFT code strained the relaxed crystal in PBE0. Its stresses are corrected for a coarse k-mesh by runs of r²SCAN."], "by_quantity": ["bulk modulus: PBE0, Hill's mean"], "in_general": "The crystal is strained slightly along each independent direction, in the hybrid that relaxed it and its own magnetic order. Each cell's atoms are relaxed on a coarse k-mesh, and r²SCAN's change of stress on a fine one corrects for that, except in a magnetic or correlated insulator, or where a strain nearly closes r²SCAN's gap. The moduli are Hill's means at 0 K. The DFT code relaxes the crystal and each strained cell's atoms, and gives the stresses. Our own scripts combine them and fit the constants."}, "notes": ["The DFT code strained the relaxed crystal in PBE0. Its stresses are corrected for a coarse k-mesh by runs of r²SCAN."], "values": {"bulk_modulus_in_GPa": 68, "shear_modulus_in_GPa": 44, "Young's_modulus_in_GPa": 108}, "structure": {"cell": {"a": 12.703, "b": 9.088, "c": 9.17}, "sites": [["Al", "8d", 0.1184, 0.2502, 0.033], ["W", "4c", 0, 0.5262, 0.25], ["W", "8d", 0.1444, 0.1067, 0.3844], ["O", "8d", 0.0227, 0.1846, 0.4337], ["O", "8d", 0.0681, 0.3624, 0.8755], ["O", "8d", 0.0918, 0.4133, 0.1584], ["O", "8d", 0.1394, 0.0853, 0.9123], ["O", "8d", 0.1649, 0.1414, 0.1969], ["O", "8d", 0.2451, 0.185, 0.4921]], "relaxed_in": "PBE0", "starting_structure": "a calculated one from the Materials Project"}, "notes_on_the_results": {"notes": ["Elastic constants in GPa (atoms relaxed under strains of about 1%, x along a and y in the plane of a and b): C₁₁ = 100, C₁₂ = 26.7, C₁₃ = 29.1, C₂₂ = 153, C₂₃ = 60.1, C₃₃ = 149, C₄₄ = 53.5, C₅₅ = 35.8, C₆₆ = 38.4.", "A polycrystal, by Hill's mean: bulk modulus 67.9 GPa, shear modulus 43.8 GPa, Young's modulus 108 GPa, Poisson's ratio 0.23.", "Held at PBE0's lattice and not its own, and with its atoms relaxed, r²SCAN gives a bulk modulus of 57.9 GPa and a shear modulus of 42.2 GPa."]}, "run_times": {"this_calculation": ["r²SCAN relaxation in a fixed cell for the elastic constants, 7 runs (68 atoms, 24 k-points): from 59 s to 3.4 min (both of those: 5 steps) on 16 vCPUs, summing to 11 min.", "PBE0 relaxation in a fixed cell for the elastic constants, 6 runs (68 atoms, 2 k-points): from 35 s to 2.0 min (both of those: 4 steps) on 16 vCPUs, summing to 5.6 min.", "r²SCAN single point for the elastic constants, 6 runs (68 atoms, 2 k-points): 12 to 13 s each on 4 vCPUs (AMD EPYC), summing to 74 s.", "r²SCAN single point for the elastic constants, 6 runs (68 atoms, 24 k-points): 17 to 33 s each on 16 vCPUs, summing to 2.5 min.", "Together these used 5.3 vCPU-hours."]}}